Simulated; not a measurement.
{"formula": "Ca2B5O9Cl·H2O", "space_group": "P1", "property": "effective masses", "method": {"name": "r²SCAN without spin–orbit coupling or phonons, as the bare bands' conductivity masses, averaged over each edge's carriers at 300 K", "program": "The DFT code and BoltzTraP2 26.3.1", "known_error": "We have no test on bands as narrow as its holes', whose masses depend strongly on the functional, and whose real carriers often hop as small polarons, while in our tests the electrons' masses of 12 semiconductors were 8% off HSE06's."}, "notes": ["A carrier's mass is the harmonic mean over directions.", "The distance to the next band is the least at one k-point, among the states within 0.1 eV of the edge.", "Values are capped at 50 mₑ. A heavier mass is only rough, and the interpolation's noise can make it far too light.", "Coordinates of k are in the reciprocal axes of the conventional cell.", "The remaining notes are on the crystal's structure and ground state.", "The gap in r²SCAN is typically 20 to 30% too narrow, by our tests."], "structure": {"cell": {"a": 6.272, "b": 6.464, "c": 6.563, "alpha": 74.04, "beta": 61.78, "gamma": 61.38}, "sites": [["Ca", "1a", 0, 0, 0], ["Ca", "1a", 0.1036, 0.5505, 0.5541], ["H", "1a", 0.6847, 0.5184, 1.0169], ["H", "1a", 0.9235, 0.4782, 0.0678], ["B", "1a", 0.0353, 0.0987, 0.5284], ["B", "1a", 0.3916, 0.997, 0.1326], ["B", "1a", 0.5037, 0.8779, 0.463], ["B", "1a", 0.6225, 0.4296, 0.5481], ["B", "1a", 0.6338, 0.0219, 0.6832], ["O", "1a", 0.1344, 0.0335, 0.2903], ["O", "1a", 0.2446, 0.0572, 0.5883], ["O", "1a", 0.4299, 0.9968, 0.9114], ["O", "1a", 0.469, 0.6551, 0.4997], ["O", "1a", 0.5208, 0.2694, 0.5897], ["O", "1a", 0.5857, 0.9441, 0.205], ["O", "1a", 0.7011, 0.8544, 0.5295], ["O", "1a", 0.8682, 0.3576, 0.5415], ["O", "1a", 0.8796, 0.969, 0.7006], ["O", "1a", 0.8769, 0.4339, 0.9694], ["Cl", "1a", 0.2901, 0.5296, 0.0806]], "relaxed_in": "r²SCAN", "starting_structure": "a measured one from the Crystallography Open Database"}, "values": {"electron_mass_mₑ": 0.6, "electron_masses_by_direction_mₑ": {"at 5° from a": 0.52, "at 15° from the normal to the ab plane": 0.64, "at 11° from the normal to the ac plane": 0.67}, "electron_density_of_states_mass_mₑ": 0.59, "effective_density_of_conduction_states_at_300_K_per_cm3": 1.1e+19, "conduction_bottom_at": "Γ", "distance_to_the_next_conduction_band_eV": 1.0, "hole_mass_mₑ": 4.9, "hole_masses_by_direction_mₑ": {"along [01−1]": 2.1, "at 2° from [011]": 7.1, "normal to the bc plane": "over 50"}, "hole_density_of_states_mass_mₑ": 9.4, "effective_density_of_valence_states_at_300_K_per_cm3": 7.2e+20, "valence_top_at": "zone-boundary point k = (0.5, 0.5, 0.5)", "distance_to_the_next_valence_band_eV": 0.17}, "ground_state": {"method": "r²SCAN", "program": "dft", "energy_above_hull_meV_per_atom": 0, "magnetic_order": "none"}, "notes_on_the_results": {"notes": ["Holes, whose edge lies at the zone-boundary point k = (0.5, 0.5, 0.5): 2.15 mₑ along [01−1], 7.14 at 2° from [011] and 220 normal to the bc plane, with a harmonic mean of 4.92. Their density-of-states mass, with all bands and valleys, is 9.36 mₑ. At the edge's own wavevector, the next band lies 0.30 eV lower. Among the states within 0.1 eV of the edge, that vertical distance falls to about 0.17 eV."]}, "run_times": {"this_property": ["r²SCAN single point with band energies, 5 runs (20 atoms, 4×4×4 k-mesh): from 14 s (bands at 172 k-points) to 32 s (bands at 320 k-points) on 16 vCPUs, summing to 1.9 min.", "r²SCAN single point with band energies (20 atoms, 4×4×4 k-mesh, bands at 1 k-point): 17 s on 4 vCPUs (AMD EPYC).", "BoltzTraP2, band interpolation and Boltzmann transport (20 atoms, 4 bands, 673 irreducible k-points): 11 s on 4 vCPUs (AMD EPYC).", "Together these used 32 vCPU-minutes."]}}